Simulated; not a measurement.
{"formula": "C16H12K2O6", "space_group": "P2_1/c", "property": "effective masses", "method": {"name": "r²SCAN+rVV10 without spin–orbit coupling or phonons, as the bare bands' conductivity masses, averaged over each edge's carriers at 300 K", "program": "The DFT code and BoltzTraP2 26.3.1"}, "notes": ["A carrier's mass is the harmonic mean over directions.", "The distance to the next band is the least at one k-point, among the states within 0.1 eV of the edge.", "A density-of-states mass gives the effective density of states at 300 K, and can lie under the conductivity mass where a band isn't parabolic.", "Values are capped at 50 mₑ. A heavier mass is only rough, and the interpolation's noise can make it far too light.", "Coordinates of k are in the reciprocal axes of the conventional cell.", "The remaining notes are on the crystal's structure and ground state.", "The gap in r²SCAN+rVV10 is typically 20 to 30% too narrow, by our tests."], "caution": "Some of these results are doubtful; see the notes after them.", "values": {"electron_mass_mₑ": 6.3, "electron_masses_by_direction_mₑ": {"along b": 3.5, "along c": 5.5, "normal to the bc plane": "over 50"}, "electron_density_of_states_mass_mₑ": 5.2, "effective_density_of_conduction_states_at_300_K_per_cm3": 3e+20, "conduction_bottom_at": "zone-boundary point k = (0.5, 0, 0)", "distance_to_the_next_conduction_band_eV": 0.0, "hole_mass_mₑ": 14, "hole_masses_by_direction_mₑ": {"along b": 4.8, "at 4° from a": "over 50", "at 4° from the normal to the ab plane": "over 50"}, "hole_density_of_states_mass_mₑ": 14, "effective_density_of_valence_states_at_300_K_per_cm3": 1.3e+21, "valence_top_at": "Γ", "distance_to_the_next_valence_band_eV": 0.0}, "structure": {"cell": {"a": 18.119, "b": 3.916, "c": 11.206, "beta": 108.36}, "sites": [["K", "4e", 0.0613, 0.1816, 0.1496], ["H", "4e", 0.1917, 0.7118, 0.2439], ["H", "4e", 0.2321, 0.1177, 0.6132], ["H", "4e", 0.3221, 0.5962, 0.7471], ["H", "4e", 0.362, 0.1891, 0.1178], ["H", "4e", 0.4356, 0.6427, 0.5472], ["H", "4e", 0.492, 0.2308, 0.1055], ["C", "4e", 0.1225, 0.7137, 0.9236], ["C", "4e", 0.2022, 0.5956, 0.9281], ["C", "4e", 0.2288, 0.6548, 0.8255], ["C", "4e", 0.2515, 0.0712, 0.5326], ["C", "4e", 0.3015, 0.5457, 0.8263], ["C", "4e", 0.3249, 0.1822, 0.5353], ["C", "4e", 0.3492, 0.1301, 0.4304], ["C", "4e", 0.4678, 0.068, 0.0228], ["O", "4e", 0.0805, 0.6559, 0.3218], ["O", "4e", 0.1012, 0.674, 0.0197], ["O", "4e", 0.4186, 0.2395, 0.4211]], "relaxed_in": "r²SCAN+rVV10", "starting_structure": "a measured one from the Crystallography Open Database"}, "ground_state": {"method": "r²SCAN+rVV10", "program": "dft", "energy_above_hull_meV_per_atom": 178, "magnetic_order": "none"}, "notes_on_the_results": {"notes": ["The conduction band comes within 0.02 eV of its bottom at Γ too.", "Electrons, whose edge lies at the zone-boundary point k = (0.5, 0, 0): 3.54 mₑ along b, 5.52 along c and 88 normal to the bc plane, with a harmonic mean of 6.31. Their band comes within 0.02 eV of that edge at Γ, where the gap counts as direct. Their density-of-states mass, with all bands and valleys, is 5.19 mₑ. At the edge's own wavevector, the next band lies 0.02 eV higher. Among the states within 0.1 eV of the edge, that vertical distance falls to zero.", "Holes, whose edge lies at Γ: 4.76 mₑ along b, 130 at 4° from a and 650 at 4° from the normal to the ab plane, with a harmonic mean of 13.7. Their density-of-states mass, with all bands and valleys, is 13.6 mₑ. At the edge's own wavevector, the next band lies 0.01 eV lower. Among the states within 0.1 eV of the edge, that vertical distance falls to zero.", "HSE06 puts the valence top at zone-boundary point k = (0.5, 0, 0), so the holes' masses may differ from these."], "on_the_method": {"known_error": "We have no test on bands as narrow as its electrons' and holes', whose masses depend strongly on the functional, and whose real carriers often hop as small polarons."}}, "run_times": {"this_property": ["r²SCAN+rVV10 single point with band energies, 5 runs (72 atoms, 18 k-points): from 17 s (bands at 25 k-points) to 93 s (bands at 320 k-points) on 16 vCPUs (AMD EPYC), summing to 4.2 min.", "BoltzTraP2, band interpolation and Boltzmann transport (72 atoms, 16 bands, 93 irreducible k-points): 7 s on 4 vCPUs (Intel Xeon).", "Together these used 67 vCPU-minutes."]}}